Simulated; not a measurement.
{"fragment": "AlH(N(CH3)2)", "formula": "AlC2H7N", "face": "D0₂₃-ZrAl₃(110)", "about": "Part of a network of reactions for the thermal atomic layer deposition of ZrAl3 on itself. The slab was cut from the crystal at rev-vdW-DF2's lattice (a = 4.007, c = 17.296 Å), and is 8.6 Å thick, with its lowest 57% of atoms held and Al outermost. In rev-vdW-DF2 it had the lowest surface energy of 26 endings of 5 low-index faces that aren't polar, each in its smallest cell, at chemical potentials midway between those of the film's equilibria with its two neighbouring solids. In rev-vdW-DF2's tests of this slab with Cl, CO and an adatom, a finer k-mesh than the energies' moved an energy of adsorption by up to 0.03 eV (1.9%), a wider cell (where the site was the same) by 0.01 eV (0.7%), and more held layers by 0.05 eV (3.6%), where the percentages are of those energies' mean size. The film is taken to be this form of the crystal, though it may grow in another, or be amorphous.", "method": "Plane-wave PAW DFT. rev-vdW-DF2 made the structures and vibrations, from starts that learned potentials proposed, and r²SCAN+rVV10, optB88-vdW and RPBE are single points on those structures. optB88-vdW is close kin to rev-vdW-DF2, so their agreement shows little, and RPBE has no dispersion, so it binds large fragments too weakly. A star marks what is adsorbed. Each fragment is alone in its cell on a clean face, where a film that grows is crowded and rough. Energies are electronic, with no zero-point energy unless they say so. The slab is Al66Zr18, with its lowest 48 atoms held, in a cell of 1.47 nm² by 25 Å, with a dipole correction. Its k-mesh is 2×2 shifted for structures and 3×3 shifted for energies, which are extrapolated from a Gaussian smearing of 0.2 eV. Each energy had a search for lower electronic states. rev-vdW-DF2's also tested for a magnet, and the other methods have spin only where it found one. Free molecules and solids were relaxed in rev-vdW-DF2 too, in cells and meshes of their own, and each method has one cutoff for them and the slab. Atoms count as bonded within 1.22 times the sum of their covalent radii plus 0.1 Å, and hollows of different stacking aren't told apart. Wavenumbers are with the slab held still, so by the reduced mass the stretch of a bond to one of its atoms is too low, by up to about half where that atom is much the lighter.", "search": "The learned potential PET-MAD relaxed 112 starts, which were made by docking it at random sites. It then tried 64 changes to the lowest. Another learned potential relaxed 144 more starts. DFT relaxed 2 of the proposed structures.", "known_errors": ["Against 9 binding energies of H, O and small molecules on Ru, Rh and Ir, derived from measurements, the mean absolute error was 0.33 eV (29% of the mean size) in rev-vdW-DF2, 0.49 (43%) in r²SCAN+rVV10, 0.33 (29%) in optB88-vdW and 0.29 (25%) in RPBE. In rev-vdW-DF2, all of them were too strong. RPBE's error is mostly that of NH₃ and two alkanes, which it binds too weakly or not at all. In rev-vdW-DF2, 7 differences between them of over 0.2 eV (0.61 on average) were 25% off, and 100% had the right sign. So rev-vdW-DF2 missed our pass mark (0.2 eV and 25%, with differences under 50% off and 85% right in sign). Trends between faces are barely tested. No measured case had a halogen, a precursor or a large ligand, or was on Mo or a compound.", "In all 26 whole reactions that were checked against tabulated enthalpies (of metal halides, carbonyls and RuO₄), all four methods put the way from the gaseous precursor to the film too far uphill, by a mean 1.6 to 1.9 eV a molecule (47% to 57% of the mean size). Their spread doesn't show this error, and how it's shared among the steps is unknown.", "A random 75 early fragments were searched again, about three times as hard and from another seed. In rev-vdW-DF2 that found a state over 0.1 eV lower (3% of a mean formation energy) in 6 of them, by at most 0.8 eV. The larger ones among them had had about 50 to 65 starts on PET-MAD, where later ones have 112."], "first_starts_that_became_something_else_on_PET-MAD": {"Al(N(CH3)2)* + H*": 7}, "formation_energy_eV": {"reaction": "Al(solid) + 2 CH4(g) + NH3(g) → AlH(N(CH3)2)* + 2 H2(g)", "rev-vdW-DF2": 0.26, "r²SCAN+rVV10": 0.47, "optB88-vdW": 0.11, "RPBE": 1.41, "range": "1.30 eV, 231% of their mean size (0.36 eV without RPBE)", "signs": "agree"}, "in_rev-vdW-DF2": {"bonded": "Al to 4 Al and 1 Zr; N to 1 Al", "bonds_to_the_slab_Å": {"Al1–Zr(s)": [2.81], "Al1–Al(s)": [2.85, 2.87, 3.08, 3.1], "N6–Al(s)": [2.0]}, "own_bonds_Å": {"Al1–N6": 1.99, "C2–N6": 1.48, "N6–C7": 1.48, "Al1–H11": 1.61}, "bader_charge_e": -0.51, "bader_charges_e": {"Al1": 1.12, "C2": 0.28, "N6": -1.51, "C7": 0.29}, "work_function_eV": {"clean": 4.21, "with_it": 4.05}, "d_band_centre_of_the_bonded_atoms_when_clean_eV": 1.24, "largest_move_of_a_slab_atom_Å": 0.23, "poses_and_their_eV_above_it_on_the_structures_mesh": [["Al to 4 Al and 1 Zr; N to 1 Al", 0.0], ["Al to 3 Al and 1 Zr; N to 1 Al", 0.09]], "structure_Å": "Al1 0.00 0.00 1.29; C2 2.37 1.20 2.49; H3 3.47 1.19 2.63; H4 1.90 1.28 3.48; H5 2.10 2.09 1.90; N6 1.92 -0.03 1.80; C7 2.27 -1.20 2.63; H8 1.94 -2.13 2.13; H9 3.37 -1.26 2.77; H10 1.79 -1.14 3.61; H11 -0.82 -0.26 2.65; Zr(s) -0.22 0.28 -1.50; Al(s) -0.69 2.74 0.05; Al(s) -2.72 0.76 0.00; Al(s) 2.47 -0.20 -0.12; Al(s) 0.33 -2.34 -0.33"}, "run_times": ["a search for a fragment's poses with the learned potential PET-MAD (95 atoms): 741 s on 16 vCPUs (AMD EPYC).", "relaxations with a learned potential, and not DFT (95 atoms): 40 s on one shared H100.", "rev-vdW-DF2 relaxation of a slab, 3 runs (84 to 95 atoms): 34 to 111 s each on 16 vCPUs (AMD EPYC, Intel Xeon).", "rev-vdW-DF2 single point on a slab, with a search for lower electronic states, 4 runs (84 to 95 atoms): 63 to 286 s each on 16 vCPUs (AMD EPYC, Intel Xeon).", "r²SCAN+rVV10 single point on a slab, with a search for lower electronic states, 2 runs (84 to 95 atoms): 99 to 167 s each on 16 vCPUs (AMD EPYC).", "optB88-vdW single point on a slab, with a search for lower electronic states, 2 runs (84 to 95 atoms): 56 to 161 s each on 16 vCPUs (AMD EPYC, Intel Xeon).", "RPBE single point on a slab, with a search for lower electronic states, 2 runs (84 to 95 atoms): 31 to 61 s each on 16 vCPUs (AMD EPYC).", "rev-vdW-DF2 force constants of an adsorbate by finite differences in the DFT code, 2 runs (95 atoms): 537 to 1,411 s each on 16 vCPUs (AMD EPYC, Intel Xeon)."]}